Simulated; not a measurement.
{"formula": "NaTl2NpCl6", "space_group": "C2/m", "property": "orbital make-up of the electronic states", "method": {"name": "r²SCAN+U (U = 1 eV on Np), with Löwdin's projections of the states", "program": "dft", "known_error": "We haven't tested it with a U on an f shell, and without a U another choice of orbitals often changes a share by 10 to 60% of itself, and typically moves a centre by 0.1 eV, or by 0.3 for an early metal's d and 0.7 for a metal's p."}, "notes": ["The DFT code projects the states on free atoms' orbitals, made orthogonal by Löwdin's method, and our own script averages over energy, so counts and shares are approximate.", "A shell's centre is the mean energy of the middle 80% of its filled states, over all its element's atoms, and its marks are the means around their 10% and 90% points. Its count includes its share of the bonds, so a formally empty shell has one too.", "Energies are from the valence-band top, and states are counted down to −12 eV, or −17 for Tl 6s, Tl 6p, Np 6d and Cl 3p. A shell may have gaps between its marks, so its centre is a mean and needn't be a level. Weight in a distant band can pull a mark far out, and the centre too.", "The U lowers the filled states of the shell that it acts on and raises the empty ones, so these figures depend on its size.", "In reality the 5f states of Np are much changed by spin–orbit coupling and by correlation, which are left out, so their figures are only a rough guide.", "The shares of the highest filled and the lowest empty state are means over any states that are degenerate with them. Those within 0.3 eV can differ, since a flatter band nearby can outweigh that state.", "The rest of the states lies in shells that aren't named, such as most elements' outer s, or in no orbital, as between the atoms. Most metals' empty p shells aren't projected on, so their neighbours' counts and shares take in part of that weight.", "The d shell of Np is wide enough to take in part of the neighbours' states, so its weight in the filled states can be too high.", "These states are calculated without spin–orbit coupling, which would split Tl 6p.", "The remaining notes are on the crystal's structure and ground state.", "The ground state's moments on neptunium are the spins alone, without the orbital moments that spin–orbit coupling brings. The real moments on neptunium, and their order, may be quite different, or they may vanish.", "With spin–orbit coupling a gap in r²SCAN+U is usually too narrow, so it needn't be nearer the real one than the gap without.", "r²SCAN+U can choose the wrong magnetic order, or give one to a crystal that really has none."], "caution": "The crystal's structure or ground state is in some doubt; see the notes after the results.", "structure": {"cell": {"a": 12.957, "b": 7.486, "c": 7.683, "beta": 125.15}, "sites": [["Na", "2a", 0, 0, 0], ["Tl", "4i", 0.2566, 0, 0.7821], ["Np", "2d", 0, 0.5, 0.5], ["Cl", "4i", 0.2507, 0, 0.3515], ["Cl", "8j", 0.0608, 0.2502, 0.808]], "relaxed_in": "r²SCAN+U (U = 1 eV on Np)", "starting_structure": "a calculated one from the Alexandria database"}, "values": {"filled_shells": {"Tl 6s": {"electrons_per_atom": 2.0, "centre_eV": -4.55, "lower_mark_eV": -5.6, "upper_mark_eV": -2.1}, "Tl 6p": {"electrons_per_atom": 0.6, "centre_eV": null, "lower_mark_eV": null, "upper_mark_eV": -2.9}, "Np 6d": {"electrons_per_atom": 1.7, "centre_eV": null, "lower_mark_eV": null, "upper_mark_eV": -3.0}, "Np 5f": {"electrons_per_atom": 4.2, "centre_eV": -0.3, "lower_mark_eV": -2.0, "upper_mark_eV": 0.0}, "Cl 3p": {"electrons_per_atom": 5.5, "centre_eV": -3.19, "lower_mark_eV": -4.3, "upper_mark_eV": -2.3}}, "shares_within_0.3_eV_of_the_valence_band_top_percent": {"Np 5f": 91, "Cl 3p": 8, "the rest": 1}, "shares_within_0.3_eV_of_the_conduction_band_bottom_percent": {"Np 5f": 68, "Tl 6p": 25, "Cl 3p": 2, "Np 6d": 1, "the rest": 3}, "shares_of_the_highest_filled_state_percent": {"Np 5f": 87, "Cl 3p": 12, "the rest": 1}, "shares_of_the_lowest_empty_state_percent": {"Tl 6p": 82, "Np 6d": 6, "Cl 3p": 2, "the rest": 9}, "other_spins_edge_below_the_valence_band_top_eV": 1.93, "other_spins_edge_above_the_conduction_band_bottom_eV": 0.03, "top_and_bottom_have_opposite_spins": false}, "ground_state": {"method": "r²SCAN+U", "program": "dft", "energy_above_hull_meV_per_atom": 38, "magnetic_order": "ferromagnetic", "kind_of_order_is_decided_in_this_method": false}, "notes_on_the_results": {"notes": ["Part of Tl 6p lies far down, among the s bands, which pull its lower mark down to −15.3 eV, and can pull its centre too, which comes out at −5.22 eV, so neither is given as a value.", "Part of Np 6d lies far down, among the s bands, which pull its lower mark down to −15.5 eV, and can pull its centre too, which comes out at −5.88 eV, so neither is given as a value.", "The remaining notes are on the crystal's structure and ground state.", "The magnetic order is undecided, since the lowest states are too close to rank with confidence. The spins lie 7.5 Å or more apart and hardly couple, so they would be paramagnetic at all but the lowest temperatures.", "The electrons with a U may settle in several states, and this is the lowest that a search found in this cell."]}, "run_times": {"this_property": ["r²SCAN+U single point with density of states (10 atoms, 5×5×5 k-mesh, 11×11×11 k-mesh for the density of states, spin-polarised): 1.8 min on 16 vCPUs (Intel Xeon)."]}}